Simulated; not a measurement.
{"series": "On GaN(0001), with three Cl for every four top Ga atoms, one Ga atom takes one acnac after another", "what_changes": "their number", "about": "These values are gathered from the members' own records, and the series may have further members that aren't given here. A pair of members is compared in the methods that have both. The methods disagree on it if two put it in opposite orders, each by more than any stated margin, and it's otherwise too close to tell if one is within that margin. Signs are counted likewise. A percentage is null where the mean size is within the margin. Agreement between methods doesn't show that they're right.", "quantities": [{"quantity": "the energy to take up the last ligand from its acid, in eV", "methods_and_checks": ["A model of a step in thermal atomic layer etching. Materials and reagents are varied systematically, so this pair needn't be a known or workable etch. Each value is the energy of its equation's right side less the left, so a large positive one is a very unfavourable step. What isn't in square brackets is a gas. Each gas is the one written molecule, though some would condense or form dimers, as those of Al and Ga do strongly. Plane-wave PAW DFT, with no zero-point terms. Learned potentials proposed the structures, r²SCAN+rVV10 converged them, and any other method is a single point on those. RPBE has no dispersion term, so can put a state that dispersion binds, as it does a large adsorbed molecule, far too high. This sort missed our check against the temperatures at which chlorosilanes and TiCl₄ begin to etch fluoride powders, which tests only an order. Over 17 cases, the energy of an atom's whole removal from one flat face in r²SCAN+rVV10 put 28 of 38 like pairs (74%) in the measured order, where the mark was 75% and chance gives 50%. Those cases rest on seven slabs, and no other ligand or sort of surface was tested. With two or more ligands on the atom, one search alone can miss a far lower form. "], "members": [{"member": "1", "note": "[surface] + Hacnac → [Ga with 1 acnac] + HCl. With 1 acnac, 5 of the surface's own Cl have gone to new sites, and that state's energy includes this, on which the methods can differ much. acnac is 4-iminopent-2-en-2-olate. Its own record lists a doubt.", "r²SCAN+rVV10": -0.12, "HSE06-D3(BJ)": -0.1, "rev-vdW-DF2": 0.18, "RPBE": 1.37, "ωB97M-V": -0.28}, {"member": "2", "note": "[Ga with 1 acnac] + Hacnac → [Ga with 2 acnac] + HCl. With 1 acnac, 5 of the surface's own Cl have gone to new sites, and that state's energy includes this, on which the methods can differ much. On the surface GaC₁₀H₁₆N₂O₂ is held as a cation, with a Bader charge of +0.8. With 2 acnac, the Ga atom has moved 5.1 Å from its site, and is already partly removed, with no bond left to the N of the crystal. acnac is 4-iminopent-2-en-2-olate. By a learned potential, the surface with 2 acnac on its Ga atom and 2 Cl fewer is metastable by about 2.5 eV. Its own record lists a doubt.", "r²SCAN+rVV10": 2.52, "HSE06-D3(BJ)": 2.69, "rev-vdW-DF2": 2.28, "RPBE": 1.64, "ωB97M-V": 2.6}], "agreement": {"margin": 0.03, "all methods but RPBE": {"on_each_member's_sign": {"agree": 1, "disagree": 1}, "on_each_pair's_order": {"agree": 1, "disagree": 0}}, "all methods": {"on_each_member's_sign": {"agree": 1, "disagree": 1}, "on_each_pair's_order": {"agree": 1, "disagree": 0}}, "HSE06-D3(BJ) against r²SCAN+rVV10": {"on_each_member's_sign": {"agree": 2, "disagree": 0}, "on_each_pair's_order": {"agree": 1, "disagree": 0}, "mean_difference": 0.095, "mean_absolute_difference_as_percent_of_the_mean_size": 7.2, "mean_absolute_difference_in_changes_between_members_as_percent_of_their_mean_size": 5.7}, "rev-vdW-DF2 against r²SCAN+rVV10": {"on_each_member's_sign": {"agree": 1, "disagree": 1}, "on_each_pair's_order": {"agree": 1, "disagree": 0}, "mean_difference": 0.03, "mean_absolute_difference_as_percent_of_the_mean_size": 20.5, "mean_absolute_difference_in_changes_between_members_as_percent_of_their_mean_size": 20.5}, "ωB97M-V against r²SCAN+rVV10": {"on_each_member's_sign": {"agree": 2, "disagree": 0}, "on_each_pair's_order": {"agree": 1, "disagree": 0}, "mean_difference": -0.04, "mean_absolute_difference_as_percent_of_the_mean_size": 9.1, "mean_absolute_difference_in_changes_between_members_as_percent_of_their_mean_size": 9.1}, "RPBE against r²SCAN+rVV10": {"on_each_member's_sign": {"agree": 1, "disagree": 1}, "on_each_pair's_order": {"agree": 1, "disagree": 0}, "mean_difference": 0.305, "mean_absolute_difference_as_percent_of_the_mean_size": 89.8, "mean_absolute_difference_in_changes_between_members_as_percent_of_their_mean_size": 89.8}}}]}